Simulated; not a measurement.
{"formula": "Fe2C", "space_group": "P-31m", "property": "magnetic ground state among collinear orders", "method": {"name": "r²SCAN", "program": "dft", "known_error": "On metals of V to Ni other than oxides and halides in our tests, it told rightly whether a magnet has a net moment or is an antiferromagnet in 82 of 96, made strong magnets' net moments 14% too large on average, and gave moments to 13 of 22 that have no magnetic order. Its competing phases and elements may have used any of our builds. Put on one zero, their energies agreed within 0.13 meV per atom in nine of ten, but about one magnetic run in fifty ended in another state."}, "notes": ["The moments are spins alone, and a site's is that within a sphere whose radius is about 0.4 of its atom's shortest bond.", "A label such as C1 counts that element's sites, in the structure's order.", "Moments that are too large can reverse the polarisation's sign, as they do in iron.", "r²SCAN puts the magnetic metals Cr, Fe and Co too low in energy beside many of their compounds, so one that has been made can seem unstable, most of all where that element is among its competing phases.", "In our tests r²SCAN made most magnetic metals' net moments too large, a few by over half. A weak moment can be several times too large, and even a large one may not be real."], "caution": "Some of these results are doubtful; see the notes after them.", "values": {"magnetic_order": "ferromagnetic", "kind_of_order_is_decided_in_this_method": false, "net_moment_μB_per_formula_unit": 3.96, "magnetisation_T": 1.62, "site_moments_μB": {"Fe": 1.99, "C1": -0.16, "C2": -0.16}, "spin_polarisation_at_fermi_level_percent": -71, "list_of_orders": [{"order": "parallel spins", "energy_meV_per_magnetic_atom": 0}, {"order": "spins opposed in none of the Fe–Fe pairs at 2.56 Å and 1/3 at 2.64 Å", "energy_meV_per_magnetic_atom": 15.0}, {"order": "spins opposed in none of the Fe–Fe pairs at 2.56 Å and 4/9 at 2.64 Å", "energy_meV_per_magnetic_atom": 66}, {"order": "spins opposed in 1/3 of the Fe–Fe pairs at 2.56 Å and 1/3 at 2.64 Å", "energy_meV_per_magnetic_atom": 102}, {"order": "spins opposed in all of the Fe–Fe pairs at 2.56 Å and 2/3 at 2.64 Å", "energy_meV_per_magnetic_atom": 123}]}, "measured": ["Measured on Fe2C (χ, C2/c): saturation moment per atom 1.17 μB.", "Measured on Fe2C (ε): saturation moment per atom 1.15 μB."], "structure": {"cell": {"a": 4.842, "c": 4.214}, "sites": [["Fe", "6k", 0.342, 0, 0.244], ["C", "1a", 0, 0, 0], ["C", "2d", "1/3", "2/3", 0.5]], "relaxed_in": "r²SCAN", "starting_structure": "a calculated one from the Alexandria database"}, "ground_state": {"method": "r²SCAN", "program": "dft", "energy_above_hull_meV_per_atom": 199}, "notes_on_the_results": {"notes": ["By their coarse meshes of k-points, the list's energies can be several meV off.", "The polarisation is averaged over about 0.1 eV, and is negative since it favours the minority spin.", "The magnetic order is undecided, since the lowest states are too close to rank with confidence. One of them has opposed spins and no net moment, and the values are for another.", "This is the lowest state found from 16 collinear starts. The list's distances and energies, per Fe, are from rougher runs with fewer k-points, on the structure relaxed from parallel spins. With the two compared states relaxed and with the full k-points, the best other state lies 1.8 meV per Fe higher. The list leaves out further states, from +103 up."]}}